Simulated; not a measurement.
{"formula": "BaBi4O6Cl2", "space_group": "I4/mmm", "property": "orbital make-up of the electronic states", "method": {"name": "r²SCAN+rVV10, with Löwdin's projections of the states", "program": "our DFT code", "known_error": "In our tests on 61 crystals, our DFT code and VASP agreed within 0.05 eV on a centre and 1 point on a share nine times in ten, but another choice of orbitals often changes a share by 10 to 60% of itself, and typically moves a centre by 0.1 eV, or by 0.3 for an early metal's d and 0.7 for a metal's p."}, "notes": ["Our DFT code projects the states on free atoms' orbitals, made orthogonal by Löwdin's method, and our own script averages over energy, so counts and shares are approximate.", "A shell's centre is the mean energy of the middle 80% of its filled states, over all its element's atoms, and its marks are the means around their 10% and 90% points. Its count includes its share of the bonds, so a formally empty shell has one too.", "What a shell has below the lowest energy that is counted, as in the 2s bands of N, O and F, is left out, so its count can be short.", "Energies are from the Fermi level, and states are counted down to −12 eV, or −17 for Ba 5p and Bi 6s. A shell may have gaps between its marks, so its centre is a mean and needn't be a level. Weight in a distant band can pull a mark far out, and the centre too.", "Densities of states are of both spins, and are converged to about 5%, except beside narrow peaks and in dips. Those at the Fermi level are averaged over about 0.1 eV, so beside a steep edge they take in its tail.", "The rest of the states lies in shells that aren't named, such as most elements' outer s, or in no orbital, as between the atoms. Most metals' empty p shells aren't projected on, so their neighbours' counts and shares take in part of that weight.", "The empty d shell of Ba is projected on for the shares, and not for the counts.", "The d shell of Ba is wide enough to take in part of the neighbours' states, so its weight at the Fermi level can be too high.", "These states are calculated without spin–orbit coupling, which would split Ba 5p and Bi 6p."], "caution": "The crystal's structure or ground state is in some doubt; see the notes after the results.", "values": {"filled_shells": {"Ba 5p": {"electrons_per_atom": 5.9, "centre_eV": -10.35, "lower_mark_eV": -10.7, "upper_mark_eV": -8.3}, "Bi 6s": {"electrons_per_atom": 1.7, "centre_eV": -9.93, "lower_mark_eV": -12.6, "upper_mark_eV": -3.3}, "Bi 6p": {"electrons_per_atom": 1.5, "centre_eV": -4.67, "lower_mark_eV": -7.4, "upper_mark_eV": -1.7}, "O 2p": {"electrons_per_atom": 5.0, "centre_eV": -3.08, "lower_mark_eV": -7.0, "upper_mark_eV": -0.7}, "Cl 3p": {"electrons_per_atom": 5.5, "centre_eV": -4.32, "lower_mark_eV": -6.1, "upper_mark_eV": -3.4}}, "states_at_the_fermi_level_per_eV_per_atom": 0.078, "mean_states_per_eV_per_atom_in_ranges_from_the_fermi_level": {"−1.5 to 0 eV": 0.45, "−0.3 to 0 eV": 0.16, "0 to 0.3 eV": 0.034, "0 to 1.5 eV": 0.078}, "shares_at_the_fermi_level_percent": {"O 2p": 83, "Bi 6p": 11, "Ba 5d": 1, "Bi 6s": 1, "the rest": 3}, "states_at_the_fermi_level_per_eV_per_atom_of_its_element": {"Ba 5d": 0.013, "Bi 6s": 0.002, "Bi 6p": 0.028, "O 2p": 0.14, "Cl 3p": 0.002}}, "structure": {"cell": {"a": 3.935, "c": 31.367}, "sites": [["Ba", "2a", 0, 0, 0], ["Bi", "4e", 0, 0, 0.2892], ["Bi", "4e", 0, 0, 0.4113], ["O", "4d", 0, 0.5, 0.25], ["O", "8g", 0, 0.5, 0.0588], ["Cl", "4e", 0, 0, 0.1674]], "relaxed_in": "r²SCAN+rVV10", "starting_structure": "a calculated one from the Materials Project"}, "ground_state": {"method": "r²SCAN+rVV10", "program": "our DFT code", "energy_above_hull_meV_per_atom": 132, "magnetic_order": "none"}, "notes_on_the_results": {"notes": ["Within 1.5 eV of the Fermi level the density of states, per eV and atom and averaged over about 0.1 eV, is highest (0.89) at −0.65 eV. It stays above half of that from −1.13 to −0.48 eV. Within 1.5 eV of the Fermi level it is lowest (0.030) at +0.20 eV.", "The remaining notes are on the crystal's structure and ground state.", "The ground state's bands, in r²SCAN+rVV10, touch or overlap only slightly, and that functional can close a real gap.", "Spin–orbit coupling takes the ground state's density of states at the Fermi level from 0.08 to 0.10 per eV per atom."]}, "run_times": {"this_property": ["Our DFT code, r²SCAN+rVV10 single point with density of states, 2 runs (13 atoms, 9×9×9 k-mesh, 17×17×17 k-mesh for the density of states): 44 to 45 s each on 16 vCPUs (AMD EPYC).", "Of these, the runs added for the analysis of the shells (methods run: r²SCAN+rVV10) used 12 vCPU-minutes.", "Of these, the runs added for the analysis of the Fermi level (methods run: r²SCAN+rVV10) used 12 vCPU-minutes.", "A calculation may also rest on runs that weren't added for it."]}}